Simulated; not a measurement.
{"formula": "Tb2O3", "space_group": "Ia-3", "property": "elastic stiffness", "method": {"name": "r²SCAN, from the stresses under strains of about 1% with the atoms relaxed, at 0 K", "program": "our DFT code", "known_error": "In our tests of r²SCAN on semiconductors and insulators without moments, the bulk modulus was typically 6% from the measured one (167 crystals), and the shear modulus 4%, mostly too high (57)."}, "notes": ["The constants are the independent ones, in Voigt's notation.", "The first three moduli are a polycrystal's, as Hill's means of Reuss's and Voigt's bounds, and they give the sound speeds and the Debye temperature. The hydrostatic bulk modulus is a single crystal's, in the limit of zero pressure. The minimum conductivity is Cahill's estimate of what vibrations alone would carry in the same solid fully disordered, at high temperature, and isn't the crystal's.", "An elastically stable crystal can still have unstable vibrations.", "With 4f held in the core, any softening from those electrons' order or their response to a strain is left out. In our tests on 19 such crystals of trivalent lanthanides, eight of them elements, the bulk modulus was typically 4% from the measured one.", "The remaining notes are on the crystal's structure and ground state.", "Tb is calculated as trivalent, with its 4f electrons held in the core, so their moment and levels are left out. Its PAW file is pslibrary's, regenerated with an added f projector that was set by agreement with VASP.", "Tb's filled 4f level can really lie above the anions' bands, and narrow the gap greatly.", "The gap in r²SCAN is usually too narrow, unless a real 4f level lies inside it."], "caution": "The crystal's structure or ground state is in some doubt; see the notes after the results.", "structure": {"cell": {"a": 10.676}, "sites": [["Tb", "8a", 0, 0, 0], ["Tb", "24d", 0.2822, 0, 0.25], ["O", "48e", 0.0989, 0.141, 0.6294]], "relaxed_in": "r²SCAN", "starting_structure": "a calculated one from the Materials Project"}, "values": {"bulk_modulus_GPa": 153, "shear_modulus_GPa": 65.0, "young_modulus_GPa": 171, "poisson_ratio": 0.31, "elastically_stable": true, "elastic_constants_GPa": {"C11": 224, "C12": 117, "C44": 73.9}, "density_g_per_cm3": 7.99, "hydrostatic_bulk_modulus_GPa": 153, "bulk_modulus_bounds_GPa": [153, 153], "shear_modulus_bounds_GPa": [64.3, 65.8], "universal_anisotropy_index": 0.12, "bulk_over_shear_modulus": 2.35, "young_moduli_along_x_y_z_GPa": [144, 144, 144], "linear_compressibilities_along_x_y_z_per_TPa": [2.18, 2.18, 2.18], "longitudinal_sound_speed_km_per_s": 5.47, "transverse_sound_speed_km_per_s": 2.85, "mean_sound_speed_km_per_s": 3.19, "debye_temperature_K": 384, "minimum_lattice_thermal_conductivity_W_per_m_K": 1.0}, "measured": ["The measured bulk modulus is 148 GPa, fitted with a pressure derivative of 2.1, at room temperature, by x-ray diffraction under pressure, on a powder (Ibáñez et al., arXiv:2005.12956, 2020).", "A bulk modulus that is fitted to volumes under pressure depends on how fast the fit lets it rise with pressure, and can be off by several per cent. At room temperature it also tends to lie below its value at 0 K.", "Measured: bulk modulus 148 GPa (C-type cubic bixbyite, powder, 300 K, high-pressure XRD).", "Measured: density 7.87 g/cm³.", "Measured: density 7.81 g/cm³ (cubic).", "Measured: density 7.91 g/cm³ (cubic, 298 K)."], "ground_state": {"method": "r²SCAN", "program": "our DFT code", "energy_above_hull_meV_per_atom": 0, "magnetic_order_without_4f_moments": "none"}, "notes_on_the_results": {"notes": ["The remaining notes are on the crystal's structure and ground state.", "Only estimates put some other structures of this formula higher, so one may still be lower. They rest partly on a stored DFT result in VASP's r²SCAN+rVV10, shifted by a fit to the scale of our DFT code's r²SCAN, and partly on a structure that a learned potential relaxed, and DFT didn't."]}, "run_times": {"this_property": ["Our DFT code, r²SCAN relaxation in a fixed cell for the elastic constants, 3 runs (40 atoms, 32 k-points): from 10 s (2 steps) to 27 s (4 steps) on 16 vCPUs (AMD EPYC), summing to 62 s."]}}